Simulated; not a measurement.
{"formula": "Cs2Mg3NpF12", "space_group": "R-3m", "property": "magnetic ground state among collinear orders", "method": {"name": "r²SCAN", "program": "dft", "known_error": "On compounds of Ce, Yb and the actinides in our tests, it told rightly whether a magnet has a net moment or is an antiferromagnet in 29 of 41, and gave moments to 30 of 43 that have no magnetic order."}, "notes": ["The moments are spins alone, and a site's is that within a sphere whose radius is about 0.4 of its atom's shortest bond.", "The values with spin–orbit coupling rest on a further run, with no atom moved and the spins started along c. All the others leave it out. A small change in an actinide's spin doesn't show that the coupling matters little.", "A partly filled 5f shell has several states in r²SCAN, and a calculation can end in one that is up to 0.1 eV per atom above the lowest, with another gap and another ranking of the magnetic orders.", "The moments on neptunium are the spins alone, without the orbital moment, which opposes the spin and is usually as large or larger. The real moments on neptunium, and their order, may be quite different, or they may vanish.", "r²SCAN puts the filled 5f levels of neptunium too high and the empty ones too low, so the real gap may be much wider than r²SCAN's, as it was by 1.5 to 2 eV in our tests of three dioxides.", "With spin–orbit coupling a gap in r²SCAN is usually too narrow, so it needn't be nearer the real one than the gap without."], "caution": "Some of these results are doubtful; see the notes after them.", "structure": {"cell": {"a": 7.423, "c": 18.601}, "sites": [["Cs", "6c", 0, 0, 0.3985], ["Mg", "9d", 0.5, 0, 0.5], ["Np", "3a", 0, 0, 0], ["F", "18h", 0.1261, 0.8739, 0.1694], ["F", "18h", 0.1489, 0.8511, 0.9437]], "relaxed_in": "r²SCAN", "starting_structure": "a calculated one from the Alexandria database"}, "values": {"magnetic_order": "antiferromagnetic", "kind_of_order_is_decided_in_this_method": false, "net_moment_μB_per_formula_unit": 0.0, "site_moments_μB": {"Np": [2.59, -2.59]}, "with_spin_orbit": {"sizes_of_spin_moments_μB": {"Np": 2.46}}, "without_it_on_the_same_k_points": {"sizes_of_spin_moments_μB": {"Np": 2.59}}, "list_of_orders_from_another_structure_or_filling": [{"order": "the ground state's order (spins opposed in 2/3 of the Np–Np pairs at 7.42 Å and 1/3 at 7.53 Å)", "energy_meV_per_magnetic_atom": -764}, {"order": "spins opposed in 2/3 of the Np–Np pairs at 7.42 Å and 2/3 at 7.53 Å", "energy_meV_per_magnetic_atom": -561}, {"order": "spins opposed in none of the Np–Np pairs at 7.42 Å and all at 7.53 Å", "energy_meV_per_magnetic_atom": -0.3}, {"order": "parallel spins", "energy_meV_per_magnetic_atom": 0}]}, "ground_state": {"method": "r²SCAN", "program": "dft", "energy_above_hull_meV_per_atom": 30}, "notes_on_the_results": {"notes": ["By their coarse meshes of k-points, the list's energies can be several meV off.", "The runs in the list of orders had another structure, spin state or filling of the orbitals than the ground state, so their energies don't measure the coupling of its spins.", "Spins are opposed in 2/3 of the Np–Np pairs at 7.42 Å and in 1/3 at 7.54 Å. The spins form alternating (101) layers, 6.1 Å apart. With its spins parallel, the net moment is 3.00 μB per formula unit, which counts the spin outside the spheres too.", "This is the lowest state found from five collinear starts. The list's distances and energies, per Np, are from rougher runs with fewer k-points, on the structure relaxed from parallel spins. With the two compared states relaxed and with the full k-points, this state lies 204 meV per Np below parallel spins. The list leaves out the state without moments, which lies at +1733. In the list, the state at −0.3 is a metal.", "The list's differences are far larger than the final runs', so its states probably have other fillings of the orbitals, and those differences aren't couplings of the spins.", "The ground state's band edges weren't searched for again with spin–orbit coupling, so its gap with that may be too wide.", "Its orders lie further apart than couplings of spins could put them, mostly by their fillings of the 5f orbitals, so the order is in doubt."]}}